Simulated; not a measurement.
{"formula": "MgPd6As", "space_group": "P4/mmm", "property": "relaxed structure and formation energy", "method": {"name": "r²SCAN", "program": "dft", "known_error": "On alloys and other crystals with few anions or none in our tests, it missed measured formation enthalpies by 0.05 eV per atom and volumes by 1.5% on average. Its competing phases and elements may have used any of our builds. Put on one zero, their energies agreed within 0.13 meV per atom in nine of ten, but about one magnetic run in fifty ended in another state."}, "notes": ["A learned potential took the relaxation's first steps, and DFT finished it. No distortion of lower symmetry was looked for, except any that an order of spins or orbitals brings, so the crystal may be unstable against one.", "The hull is built from a list of measured and predicted phases of these elements, in the same method. Most of those were relaxed by a learned potential and then loosely by DFT, which in a few left the potential's cell as it was.", "In our tests the cohesive energies of 22 transition metals missed by 0.4 eV per atom on average, and a compound carries its elements' errors in proportion.", "The states at the Fermi level are averaged over about 0.1 eV.", "A label such as Pd1 counts that element's sites, in the structure's order.", "The formation energy is relative to hcp Mg, fcc Pd (ferromagnetic in r²SCAN, unlike the real metal; the moments lower that metal by about 10 meV per Pd atom) and black As (not its usual form).", "Our list of phases has no other structure of this formula, so none was compared."], "structure": {"cell": {"a": 3.909, "c": 7.904}, "sites": [["Mg", "1a", 0, 0, 0], ["Pd", "1c", 0.5, 0.5, 0], ["Pd", "1d", 0.5, 0.5, 0.5], ["Pd", "4i", 0, 0.5, 0.2538], ["As", "1b", 0, 0, 0.5]], "relaxed_in": "r²SCAN", "before_relaxation": {"source": "a calculated one from the Alexandria database", "space_group": "P4/mmm", "cell": {"a": 3.953, "c": 7.946}, "sites": [["Mg", "1a", 0, 0, 0], ["Pd", "1c", 0.5, 0.5, 0], ["Pd", "1d", 0.5, 0.5, 0.5], ["Pd", "4i", 0, 0.5, 0.2541], ["As", "1b", 0, 0, 0.5]]}}, "values": {"formation_energy_eV_per_atom": -0.35, "energy_above_hull_meV_per_atom": 111, "cohesive_energy_eV_per_atom": 4.0, "band_gap_eV": 0.0, "states_at_fermi_level_per_eV_per_atom": 0.66, "unenhanced_sommerfeld_coefficient_mJ_per_K2_per_mol_of_atoms": 1.55, "density_g_per_cm3": 10.14, "volume_Å3_per_atom": 15.1, "magnetic_order": "none", "dimensions_of_bonding": 3, "is_polar": false, "nearest_neighbours_Å": {"Mg–Pd": 2.76, "Pd–As": 2.76, "Pd–Pd": 2.76}, "neighbours": {"Mg": "12 Pd (4 at 2.76 and 8 at 2.80 Å) [cuboctahedron]", "Pd1": "4 Mg at 2.76 Å and 8 Pd at 2.80 Å [cuboctahedron]", "Pd2": "8 Pd at 2.76 Å and 4 As at 2.76 Å", "Pd3": "8 Pd (6 at 2.76 and 2 at 2.80 Å), 2 As at 2.76 Å and 2 Mg at 2.80 Å", "As": "12 Pd at 2.76 Å [AsPd₁₂ cuboctahedron]"}, "shortest_distances_of_other_pairs_Å": {"Mg–Mg": 3.91}, "lowest_mixture_of_other_formulas": [{"formula": "MgPd5As", "space_group": "P4/mmm", "share_of_atoms": 0.75, "formation_energy_eV_per_atom": -0.526, "structure_is_by_analogy": true}, {"formula": "MgPd7", "space_group": "Fm-3m", "share_of_atoms": 0.143, "formation_energy_eV_per_atom": -0.263, "structure_is_by_analogy": true}, {"formula": "Pd5As", "space_group": "C2/m", "share_of_atoms": 0.107, "formation_energy_eV_per_atom": -0.273, "structure_is_from": "the Materials Project"}], "energy_above_that_mixture_meV_per_atom": 111}, "notes_on_the_results": {"notes": ["Through its 4 As, Pd2 shares edges with 12 Pd, and corners with 20 Pd (Pd–As–Pd 120 to 180°). Through its 2 As, Pd3 shares edges with 3 Pd, and corners with 16 Pd (Pd–As–Pd 60 to 180°). That count leaves out Mg.", "No lower state came from starting with parallel spins."]}, "run_times": {"relaxation_and_ground_state": ["The learned potential PET-MAD, first guess at the structure, which DFT may not use (8 atoms): 13 s on 4 vCPUs (Intel Xeon).", "r²SCAN single point, 5 runs (8 atoms): from 7 s (64 k-points, spin-polarised) to 15 s (810 k-points) on 4 vCPUs, summing to 54 s.", "r²SCAN relaxation (8 atoms, 294 k-points, 5 steps): 17 s on 4 vCPUs (Intel Xeon).", "r²SCAN single point with band energies (8 atoms, 384 k-points, bands at 186 k-points): 18 s on 4 vCPUs (Intel Xeon).", "Together these used 6.8 vCPU-minutes."]}}